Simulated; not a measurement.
{"formula": "CsNa3TiO4", "space_group": "P-1", "property": "Bader charges", "method": {"name": "r²SCAN, with Bader's analysis of the density", "program": "our DFT code", "known_error": "In our tests on over 100 crystals, our DFT code's and VASP's mean charges of an element differed by 0.01 e in the median, and by about 0.3 e at most, in perchlorates, where our DFT code's match a calculation with all the electrons."}, "notes": ["A Bader charge is not an oxidation state: in a salt it's usually smaller, and in an alloy it also counts how the atoms share the space.", "Our own script averages the atoms' charges, and gives any maximum of the density on a bond between two like atoms of a non-metal or metalloid to those atoms.", "The remaining notes are on the crystal's structure and ground state.", "In a wide-gap oxide of Ti, V, Nb, Ta, Mo or W, the gap in r²SCAN is typically 0 to 15% below the measured edge of absorption, by our tests."], "values": {"mean_charges_e": {"Cs": 0.8, "Na": 0.86, "Ti": 2.16, "O": -1.39}, "mean_basin_volumes_Å3": {"Cs": 32.8, "Na": 9.1, "Ti": 8.4, "O": 20.0}}, "structure": {"cell": {"a": 6.505, "b": 8.524, "c": 11.312, "alpha": 82.15, "beta": 75.88, "gamma": 79.44}, "sites": [["Cs", "2i", 0.0285, 0.3812, 0.3759], ["Cs", "2i", 0.0475, 0.1384, 0.1261], ["Na", "2i", 0.1845, 0.4441, 0.8971], ["Na", "2i", 0.2044, 0.1664, 0.646], ["Na", "2i", 0.1997, 0.9433, 0.3958], ["Na", "2i", 0.4294, 0.0425, 0.8749], ["Na", "2i", 0.4613, 0.5702, 0.3746], ["Na", "2i", 0.4953, 0.334, 0.1081], ["Ti", "2i", 0.1667, 0.7153, 0.145], ["Ti", "2i", 0.4204, 0.7881, 0.6371], ["O", "2i", 0.1133, 0.2007, 0.8543], ["O", "2i", 0.1816, 0.7145, 0.3045], ["O", "2i", 0.181, 0.9185, 0.6024], ["O", "2i", 0.2012, 0.518, 0.0875], ["O", "2i", 0.3315, 0.6225, 0.7476], ["O", "2i", 0.3516, 0.8377, 0.0404], ["O", "2i", 0.4133, 0.3109, 0.4955], ["O", "2i", 0.4284, 0.1141, 0.2854]], "relaxed_in": "r²SCAN", "starting_structure": "a calculated one from the Materials Project"}, "ground_state": {"method": "r²SCAN", "program": "our DFT code", "energy_above_hull_meV_per_atom": 0, "magnetic_order": "none"}, "run_times": {"this_property": ["Our DFT code, r²SCAN single point with Bader charges (36 atoms, 72 k-points): 32 s on 16 vCPUs (AMD EPYC)."]}}